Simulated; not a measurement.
{"formula": "Zr3Ti3N", "space_group": "Fd-3m", "property": "phonon-limited electrical resistivity", "method": {"name": "An attempt at harmonic phonons and their coupling to each spin's electrons by linear response in PBEsol, without spin–orbit coupling", "program": "dft", "known_error": "It leaves out magnons and disorder of the spins, and in our tests it gave 0.24 to 0.79 times the measured resistivities of seven magnets that are ordered at 300 K, and Fe's current a polarisation of 21%, against 77% measured in a film (arXiv:2412.20531)."}, "notes": ["It's in PBEsol since we don't run r²SCAN's linear response on magnets.", "The remaining notes are on the crystal's structure and ground state.", "r²SCAN can give a metal moments that are too large, or that the real one lacks, and can choose the wrong order."], "structure": {"origin_choice": 2, "cell": {"a": 12.529}, "sites": [["Zr", "48f", 0.4444, 0.125, 0.125], ["Ti", "16c", 0, 0, 0], ["Ti", "32e", 0.207, 0.207, 0.207], ["N", "16d", 0.5, 0.5, 0.5]], "relaxed_in": "r²SCAN", "starting_structure": "a calculated one from the Alexandria database"}, "values": {"resistivity_300K_microohm_cm": null}, "ground_state": {"method": "r²SCAN", "program": "dft", "energy_above_hull_meV_per_atom": 106, "magnetic_order": "ferromagnetic"}, "notes_on_the_results": {"notes": ["No value is given. In PBEsol it has an imaginary harmonic phonon, of 4.6i meV at q = (1, 0, 0) in the reciprocal axes of the cell that is given. In this magnetic order the crystal may distort, or be held by its atoms' own motion, or the functional may be wrong. A mode this small can also come from too few k-points. Over the two modes of that frequency, Ti has 100% of the atoms' mean square displacement. Of the mean square motion between Ti and its nearest neighbours (Ti), 7% is along the bonds and the rest across them. The run stops at the first phonon past about 2.5i meV, so any that it hadn't reached may be more strongly imaginary. For the linear response, the crystal was first relaxed again in PBEsol, where its volume is 4.2% smaller. The moments within its atoms' spheres are 36% below the ground state's, and its net moment is 1.94 μB per formula unit, against the ground state's 2.83."]}, "run_times": {"this_property": ["PBEsol single point, 2 runs (28 atoms, spin-polarised): 18 s (3×3×3 k-mesh) and 55 s (6×6×6 k-mesh) on 4 vCPUs (Intel Xeon 6975P-C).", "PBEsol relaxation (28 atoms, 5×5×5 k-mesh, spin-polarised, 5 steps): 5 s on one H100 GPU.", "PBEsol DFPT electron–phonon coupling with its ground state and Boltzmann resistivity, stopped early after an imaginary phonon (28 atoms, 108 k-points, 4-point q-mesh, spin-polarised): 58 min on 60 vCPUs (Intel Xeon).", "Together these used 58 vCPU-hours and 5 s of an H100."]}}